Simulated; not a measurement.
{"formula": "Sr2PdPtO6", "space_group": "R-3", "property": "effective masses", "method": {"name": "r²SCAN without spin–orbit coupling or phonons, as the bare bands' conductivity masses, averaged over each edge's carriers at 300 K", "program": "The DFT code and BoltzTraP2 26.3.1"}, "notes": ["A carrier's mass is the harmonic mean over directions.", "The distance to the next band is the least at one k-point, among the states within 0.1 eV of the edge.", "Spin–orbit coupling on its heavy atoms can change the masses markedly.", "Coordinates of k are in the reciprocal axes of the conventional cell."], "caution": "Some of these results are doubtful; see the notes after them.", "values": {"electron_mass_mₑ": 2.1, "electron_masses_by_direction_mₑ": {"in the ab plane": 1.9, "along c": 2.9}, "electron_density_of_states_mass_mₑ": 9.3, "effective_density_of_conduction_states_at_300_K_per_cm3": 7.1e+20, "conduction_bottom_at": "near k = (0.4, −0.39, 0.74)", "distance_to_the_next_conduction_band_eV": 0.02, "hole_mass_mₑ": 2.5, "hole_masses_by_direction_mₑ": {"in the ab plane": 2.5, "along c": 2.4}, "hole_density_of_states_mass_mₑ": 4.1, "effective_density_of_valence_states_at_300_K_per_cm3": 2.1e+20, "valence_top_at": "Γ", "distance_to_the_next_valence_band_eV": 0.17}, "structure": {"cell": {"a": 5.715, "c": 13.176}, "sites": [["Sr", "6c", 0, 0, 0.2501], ["Pd", "3a", 0, 0, 0], ["Pt", "3b", 0, 0, 0.5], ["O", "18f", 0.0026, 0.4229, 0.2498]], "relaxed_in": "r²SCAN", "starting_structure": "a calculated one from the Alexandria database"}, "ground_state": {"method": "r²SCAN", "program": "dft", "energy_above_hull_meV_per_atom": 55, "magnetic_order": "none"}, "notes_on_the_results": {"notes": ["HSE06 puts the conduction bottom at zone-boundary point k = (0, 0.5, 1), so the electrons' masses may differ from these.", "HSE06 puts the valence top near k = (0.57, −0.34, 1.01), so the holes' masses may differ from these.", "With spin–orbit coupling the conduction bottom is at Γ, so the electrons' masses may differ from these.", "With spin–orbit coupling the valence top is at a point near k = (0.59, −0.32, 0.98), so the holes' masses may differ from these.", "The gap of these bands, 0.40 eV, is well under HSE06's with spin–orbit coupling, 1.19, so their edges may be other states than the real ones, or have other shapes.", "The remaining notes are on the crystal's structure and ground state.", "The crystal's relaxation began in space group R3 with 10 atoms in the primitive cell, and ended within 0.03 Å of the higher symmetry of space group R-3.", "In r²SCAN, a gap as narrow as this crystal's is often half the real one, or less."], "on_the_method": {"known_error": "These bands' gap is far from HSE06's, which our tests don't cover, and a light band's mass can then be off by a factor of two or more."}}, "run_times": {"this_property": ["r²SCAN single point with band energies, 2 runs (10 atoms, 6×6×6 k-mesh): 14 s (bands at 1 k-point) and 16 s (bands at 78 k-points) on 4 vCPUs (AMD EPYC).", "r²SCAN single point with band energies, 4 runs (10 atoms, 6×6×6 k-mesh): from 14 s (bands at 293 k-points) to 17 s (bands at 320 k-points) on 16 vCPUs (AMD EPYC), summing to 63 s.", "BoltzTraP2, band interpolation and Boltzmann transport (10 atoms, 5 bands, 601 irreducible k-points): 12 s on 4 vCPUs (AMD EPYC).", "Together these used 20 vCPU-minutes."]}}